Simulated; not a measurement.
{"formula": "Pd14CuGa", "space_group": "Amm2", "property": "magnetic ground state among collinear orders", "method": {"name": "r²SCAN", "program": "dft", "known_error": "On metals with no moment on V to Ni or in an f shell in our tests, it told rightly whether a magnet has a net moment or is an antiferromagnet in 4 of 7, gave moments to 7 of 18 that have no magnetic order, and made weak magnets' moments several times too large. Its competing phases and elements may have used any of our builds. Put on one zero, their energies agreed within 0.13 meV per atom in nine of ten, but about one magnetic run in fifty ended in another state."}, "notes": ["The moments are spins alone, and a site's is that within a sphere whose radius is about 0.4 of its atom's shortest bond.", "A label such as Pd1 counts that element's sites, in the structure's order."], "caution": "Some of these results are doubtful; see the notes after them.", "values": {"magnetic_order": "ferromagnetic", "kind_of_order_is_decided_in_this_method": false, "net_moment_μB_per_formula_unit": 3.44, "magnetisation_T": 0.17, "site_moments_μB": {"Pd1": 0.35, "Pd2": 0.3, "Pd3": 0.28, "Pd4": 0.26, "Pd5": 0.37, "Pd6": 0.18, "Pd7": 0.2}, "spin_polarisation_at_fermi_level_percent": -56, "list_of_orders": [{"order": "parallel spins", "energy_meV_per_magnetic_atom": 0}, {"order": "spins opposed in all of the Pd4–Pd4 pairs at 4.47 Å (0.2 μB on only 4/7 of the Pd)", "energy_meV_per_magnetic_atom": 3.0}, {"order": "no moments", "energy_meV_per_magnetic_atom": 5.7}]}, "structure": {"cell": {"a": 8.978, "b": 5.541, "c": 9.455}, "sites": [["Pd", "2a", 0, 0, 0.0004], ["Pd", "2a", 0, 0, 0.5], ["Pd", "4c", 0.2508, 0, 0.1711], ["Pd", "4c", 0.2509, 0, 0.6702], ["Pd", "4d", 0, 0.25, 0.2519], ["Pd", "4e", 0.5, 0.2502, 0.5978], ["Pd", "8f", 0.2614, 0.249, 0.9182], ["Cu", "2b", 0.5, 0, 0.3423], ["Ga", "2b", 0.5, 0, 0.8428]], "relaxed_in": "r²SCAN", "starting_structure": "a calculated one from the Alexandria database"}, "ground_state": {"method": "r²SCAN", "program": "dft", "energy_above_hull_meV_per_atom": 31}, "notes_on_the_results": {"notes": ["By their coarse meshes of k-points, the list's energies can be several meV off.", "The polarisation is averaged over about 0.1 eV, and is negative since it favours the minority spin.", "The magnetic order is undecided, since the lowest states are too close to rank with confidence. One of them has opposed spins and no net moment, and the values are for another. DFT often gives a metal weak moments that the real one lacks, so this one's may not be real.", "This is the lowest state found from 63 collinear starts. The list's distances and energies, per magnetic atom, are from rougher runs with fewer k-points, on the structure relaxed from parallel spins. With the full k-points, and relaxed only where that promised a gain, the best other state lies 3.0 meV per magnetic atom higher. The atoms that count as magnetic here are 6/7 of the Pd."]}}